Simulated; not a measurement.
{"formula": "Cu3Co(OH)6Cl2", "space_group": "P2_1", "property": "effective masses", "method": {"name": "r²SCAN+U without spin–orbit coupling or phonons, as the bare bands' conductivity masses, averaged over each edge's carriers at 300 K", "program": "The DFT code and BoltzTraP2 26.3.1"}, "notes": ["A carrier's mass is the harmonic mean over directions.", "The distance to the next band is the least at one k-point, among the states within 0.1 eV of the edge.", "The moments are held in their order, which a real crystal may have lost at 300 K. Another order, even of nearly the same energy, can halve or double a heavy mass.", "Values are capped at 50 mₑ. A heavier mass is only rough, and the interpolation's noise can make it far too light.", "These masses can depend strongly on the U, and with the same U two codes differed by a quarter in one of our tests. Real carriers in such a crystal may hop as small polarons, which are left out.", "Coordinates of k are in the reciprocal axes of the conventional cell.", "The remaining notes are on the crystal's structure and ground state.", "A non-collinear magnetic order, of which none was calculated, may be lower.", "r²SCAN+U can choose the wrong magnetic order, or give one to a crystal that really has none.", "With a U, an order of the d orbitals can distort a crystal far more than it really does."], "caution": "Some of these results are doubtful; see the notes after them.", "values": {"electron_mass_mₑ": 16, "electron_masses_by_direction_mₑ": {"at 15° from a": 6.4, "at 15° from the normal to the ab plane": 34, "along b": "over 50"}, "electron_density_of_states_mass_mₑ": 12, "effective_density_of_conduction_states_at_300_K_per_cm3": 1e+21, "conduction_bottom_at": "zone-boundary point k = (0.5, 0.5, 0)", "distance_to_the_next_conduction_band_of_its_spin_eV": 0.15, "hole_mass_mₑ": 10, "hole_masses_by_direction_mₑ": {"at 7° from the normal to the ab plane": 7.5, "along b": 8.9, "at 7° from a": 22}, "hole_density_of_states_mass_mₑ": 8.0, "effective_density_of_valence_states_at_300_K_per_cm3": 5.7e+20, "valence_top_at": "zone-boundary point k = (0.5, 0.5, 0)", "distance_to_the_next_valence_band_of_its_spin_eV": 0.02}, "structure": {"cell": {"a": 6.116, "b": 6.871, "c": 9.154, "beta": 100.18}, "sites": [["Cu", "2a", 0.0029, 0, 0.0003], ["Cu", "2a", 0.25, 0.7547, 0.7499], ["Cu", "2a", 0.4957, 0.0038, 0.4995], ["Co", "2a", 0.2499, 0.2516, 0.2504], ["O", "2a", 0.0228, 0.9409, 0.7913], ["O", "2a", 0.0313, 0.5638, 0.7956], ["O", "2a", 0.1622, 0.2508, 0.0163], ["O", "2a", 0.3375, 0.2558, 0.4837], ["O", "2a", 0.4729, 0.5656, 0.7062], ["O", "2a", 0.4732, 0.943, 0.7069], ["H", "2a", 0.0038, 0.0546, 0.7262], ["H", "2a", 0.0111, 0.4519, 0.7287], ["H", "2a", 0.2053, 0.257, 0.53], ["H", "2a", 0.2946, 0.2525, 0.9702], ["H", "2a", 0.493, 0.0559, 0.7728], ["H", "2a", 0.4925, 0.453, 0.7726], ["Cl", "2a", 0.1266, 0.7563, 0.438], ["Cl", "2a", 0.3735, 0.7565, 0.062]], "relaxed_in": "r²SCAN+U (U = 2.3 eV on Co)", "starting_structure": "a calculated one from the Open Quantum Materials Database"}, "ground_state": {"method": "r²SCAN+U", "program": "dft", "energy_above_hull_meV_per_atom": 0, "magnetic_order": "antiferromagnetic"}, "notes_on_the_results": {"notes": ["Electrons, whose edge lies at the zone-boundary point k = (0.5, 0.5, 0): 6.43 mₑ at 15° from a, 34.3 at 15° from the normal to the ab plane and 170 along b, with a harmonic mean of 15.7. Their density-of-states mass, with all bands and valleys, is 11.6 mₑ. At the edge's own wavevector, the next band of its spin lies 0.30 eV higher. Among the states within 0.1 eV of the edge, that vertical distance falls to about 0.15 eV.", "The gap of these bands, 1.41 eV, is well under HSE06's, 3.53, but HSE06 can overstate the gaps of such compounds, so either may be the nearer.", "The remaining notes are on the crystal's structure and ground state.", "The crystal's structure is within 0.1 Å of space group R-3m.", "The crystal's relaxation began in space group R-3m with 18 atoms in the primitive cell, and didn't keep that symmetry.", "The crystal has moments on Cu, which has no U, and in our tests on such compounds the gap in r²SCAN+U was typically a third of HSE06's."], "on_the_method": {"known_error": "We have no test on magnets or on bands as narrow as its electrons' and holes', whose masses depend strongly on the functional and the U, and whose real carriers often hop as small polarons."}}, "run_times": {"this_property": ["r²SCAN+U single point with band energies, 5 runs (36 atoms, 96 k-points, spin-polarised): from 96 s (bands at 28 k-points) to 6.2 min (bands at 320 k-points) on 16 vCPUs (Intel Xeon), summing to 21 min.", "BoltzTraP2, band interpolation and Boltzmann transport (36 atoms, 18 bands, 363 irreducible k-points): 8 s on 4 vCPUs (AMD EPYC).", "Together these used 5.6 vCPU-hours."]}}